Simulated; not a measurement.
{"formula": "Ti2InSb3", "space_group": "P-4m2", "property": "Mössbauer parameters", "of": {"nucleus": "121Sb"}, "method": {"name": "r²SCAN", "program": "dft", "known_error": "In our tests its isomer shifts missed 16 measured ones by 0.5 mm/s on average, and its quadrupole couplings missed 83 measured ones of various elements, three of them Sb's, by 10% in the median."}, "notes": ["The parameters are for atoms at rest. Velocities are for the γ ray of 37.13 keV. The coupling is eQVzz, for the ground level's tabulated quadrupole moment Q of −543 mb (Stone, IAEA, INDC(NDS)-0833, 2021). A site's number counts its element's sites in the structure's order.", "The hyperfine field rests on the calculated magnetic order, leaves out its orbital and dipolar parts, and isn't given as a value. At Sb in Pd₂MnSb it was 15% too large (Phys. Rev. C 13, OSTI 7362589).", "The isomer shift is against InSb, from the density at the nucleus by a straight line that is fitted to the measured shifts of 16 sites. In our tests that line put InSb itself at +0.47 mm/s, and not at zero. How well it ranks similar crystals hasn't been tested.", "Spin–orbit coupling is left out, which can move the gradients at and beside In and Sb. In our tests it moved some heavy elements' by next to nothing, and Bi's in Bi₂Se₃ by over half.", "The gradients are those of the magnetic state, whose order, uneven filling of the orbitals or slight distortion can give a site a gradient or an asymmetry that the structure's symmetry forbids."], "caution": "Some of these results are doubtful; see the notes after them.", "structure": {"cell": {"a": 3.969, "c": 8.361}, "sites": [["Ti", "2g", 0, 0.5, 0.2679], ["In", "1a", 0, 0, 0], ["Sb", "1b", 0.5, 0.5, 0], ["Sb", "2g", 0, 0.5, 0.6184]], "relaxed_in": "r²SCAN", "starting_structure": "a guess, made by putting other elements into a structure that a learned potential had relaxed, and scaling its cell"}, "values": {"sites": {"Sb1": {"isomer_shift_mm_per_s": 0.65, "quadrupole_coupling_mm_per_s": 5.95, "Vzz_1e21_V_per_m2": -13.6, "asymmetry": 0.01, "Vzz_axis": "along c", "contact_hyperfine_field_T": null}, "Sb2": {"isomer_shift_mm_per_s": -0.12, "quadrupole_coupling_mm_per_s": 1.17, "Vzz_1e21_V_per_m2": -2.67, "asymmetry": 0.27, "Vzz_axis": "at right angles to c", "contact_hyperfine_field_T": null}}, "mean_isomer_shift_mm_per_s": 0.14}, "ground_state": {"method": "r²SCAN", "program": "dft", "energy_above_hull_meV_per_atom": 164, "magnetic_order": "antiferromagnetic"}, "notes_on_the_results": {"notes": ["At Sb1 the calculation gives a contact hyperfine field of zero.", "At Sb2, a coarser mesh of k-points changes the quadrupole coupling by 0.14 mm/s.", "At Sb2 the calculation gives a contact hyperfine field of size 0.5 T.", "By Löwdin's projections, Sb1's valence shell holds 1.46 s and 3.51 p electrons, of which the p orbital along the axis of Vzz holds 1.32 electrons, and the two across it 1.09 each on average; Sb2's valence shell holds 1.69 s and 3.56 p electrons, of which the p orbital along the axis of Vzz holds 1.21 electrons, and the two across it 1.17 each on average. These counts move charge from anions to cations, so they compare only between sites with like neighbours, and to about 0.03 electron. In our tests such counts followed large changes of a gradient, but not always those of about 10%. In a few test crystals an s electron was worth about −19 mm/s of shift, and a p electron +1.", "The remaining notes are on the crystal's structure and ground state.", "Only some starts reach its moments, and DFT often gives such a metal moments that the real one lacks, so this one's may not be real."]}, "run_times": {"this_property": ["r²SCAN single point with electric field gradients, 2 runs (12 atoms, spin-polarised): 76 s (350 k-points) and 2.5 min (756 k-points) on 16 vCPUs (AMD EPYC).", "r²SCAN single point (12 atoms, 384 k-points, spin-polarised): 1.8 min on 16 vCPUs (AMD EPYC).", "Together these used 89 vCPU-minutes."]}}